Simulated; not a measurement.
{"formula": "NdPt2B", "space_group": "P6_222", "property": "surface energy and work function", "of": {"face": "(0 0 0 1)", "terminations": ["B, with NdPt2 at 1.34 Å beneath it as cut", "NdPt2, with B at 1.33 Å beneath it as cut"]}, "method": {"name": "r²SCAN on a slab", "program": "our DFT code", "known_error": "In our r²SCAN tests, work functions were 0.2 eV too low on average and up to 0.7 (37 faces of 16 crystals), and five elements' mean surface energies within 21% of measurement; compounds' are untested."}, "notes": ["The surface stress is rough: in our test on one face of a metal, it went from 0.8 to 1.9 N/m with the mesh and the thickness.", "The cut breaks 15.6 Nd–Pt (3.13 Å), 7.8 Nd–B (3.03 Å), 7.8 Nd–Nd (3.81 Å) and 7.8 Pt–B (2.11 Å) bonds per nm², for the two new faces together.", "The slab's two sides differ, so its energy and stress are their means, and any pair of numbers is in the order of the terminations.", "The slab is bare and stoichiometric. A learned potential (PET-OMat) chose its cut and starting positions, from which r²SCAN relaxed it, with its middle held. A reconstruction may have been missed, and no other thickness was tried.", "The values leave out spin–orbit coupling.", "The remaining notes are on the crystal's structure and ground state.", "Nd is calculated as trivalent, with its 4f electrons held in the core, so their moment and levels are left out. Its PAW file is pslibrary's, regenerated with an added f projector that was set by agreement with VASP.", "The ground state's values with spin–orbit coupling are our DFT code's without it, plus the changes that VASP finds in r²SCAN, since our DFT code can't add it with our PAW files that hold 4f electrons in the core."], "structure": {"cell": {"a": 5.448, "c": 8.009}, "sites": [["Nd", "3c", 0.5, 0, 0], ["Pt", "6i", 0.154, 0.308, 0], ["B", "3d", 0.5, 0, 0.5]], "relaxed_in": "r²SCAN", "starting_structure": "a measured one from the Crystallography Open Database", "slab": {"atoms": 24, "thickness_A": 16.0, "surface_cell": {"a": 5.45, "b": 5.45, "gamma": 120.0}}}, "values": {"mean_surface_energy_J_per_m2": 1.64, "work_function_eV": [4.21, 3.59], "mean_tensile_surface_stress_averaged_over_directions_N_per_m": 0.6, "outer_atoms_move_out_from_slab_middle_A": [{"B": -0.54}, {"Nd": 0.05, "Pt": -0.11}]}, "ground_state": {"method": "r²SCAN", "program": "our DFT code", "energy_above_hull_meV_per_atom": 0, "magnetic_order_without_4f_moments": "none"}, "notes_on_the_results": {"notes": ["Another cut of this face gives 1.61 J/m², as the mean of its two sides."]}, "run_times": {"this_property": ["The learned potential PET-OMat, first guess at the structure, which DFT may not use (12 atoms): 8 s on 4 vCPUs (Intel Xeon).", "The learned potential PET-OMat, screening and relaxations of candidate slabs, 4 runs (at most 112 atoms): from 34 s (1 face) to 2.9 min (13 faces) on 16 vCPUs (Intel Xeon), summing to 5.4 min.", "Our DFT code, r²SCAN relaxation in a fixed cell, 7 runs (cell with vacuum): from 42 s (36 atoms, 35 k-points, 5 steps) to 4.0 min (72 atoms, 14 k-points, 6 steps) on 16 vCPUs, summing to 18 min.", "Our DFT code, r²SCAN single point, 10 runs: from 52 s (36 atoms, 70 k-points, cell with vacuum) to 4.7 min (24 atoms, 480 k-points) on 16 vCPUs, summing to 27 min.", "Our DFT code, r²SCAN single point, 3 runs (12 atoms): from 57 s (900 k-points) to 6.0 min (960 k-points) on 4 vCPUs (Intel Xeon), summing to 11 min.", "Together these used 14 vCPU-hours.", "These runs were for 7 cuts of its faces together."]}}